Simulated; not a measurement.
{"formula": "C6H4Br2ClN", "space_group": "P2_1/c", "property": "electric field gradients and quadrupole couplings", "method": {"name": "r²SCAN+rVV10", "program": "dft", "known_error": "In our tests on 74 crystals, 83 quadrupole couplings of various elements lay typically 10% from the measured ones, and within 25% four times in five, though small ones can be far off."}, "notes": ["The gradients are for atoms at rest. Vzz is the tensor's principal value of largest size. A coupling is the size of eQVzz/h, for the isotope's tabulated quadrupole moment Q (Stone, IAEA, INDC(NDS)-0833, 2021). A site's number counts its element's sites in the structure's order.", "Our tests had no ²H, and no ¹⁴N in a molecule. Where water or a CH₃, NH₃ or NH₄ group turns, a measured coupling is an average, and can be far smaller.", "The remaining notes are on the crystal's structure and ground state.", "In a crystal of molecules, the gap in r²SCAN+rVV10 was typically 35 to 45% narrower than by G₀W₀ in our tests."], "caution": "Some of these results are doubtful; see the notes after them.", "structure": {"cell": {"a": 13.068, "b": 3.832, "c": 16.668, "beta": 115.26}, "sites": [["C", "4e", 0.1457, 0.1833, 0.1605], ["C", "4e", 0.1664, 0.1087, 0.0876], ["C", "4e", 0.2241, 0.1172, 0.2484], ["C", "4e", 0.269, 0.5429, 0.6015], ["C", "4e", 0.3253, 0.5436, 0.7576], ["C", "4e", 0.349, 0.623, 0.6863], ["H", "4e", 0.1038, 0.1669, 0.0212], ["H", "4e", 0.1431, 0.1215, 0.81], ["H", "4e", 0.269, 0.2054, 0.3789], ["H", "4e", 0.4278, 0.7482, 0.6962], ["N", "4e", 0.2012, 0.1892, 0.3195], ["Br", "4e", 0.0031, 0.1285, 0.642], ["Br", "4e", 0.4343, 0.6657, 0.8729], ["Cl", "4e", 0.2972, 0.6438, 0.5114]], "relaxed_in": "r²SCAN+rVV10", "starting_structure": "a measured one from the Crystallography Open Database"}, "values": {"sites": {"C1": {"Vzz_1e21_V_per_m2": 3.09, "asymmetry": 0.65}, "C2": {"Vzz_1e21_V_per_m2": 2.13, "asymmetry": 0.26}, "C3": {"Vzz_1e21_V_per_m2": -1.69, "asymmetry": 0.97}, "C4": {"Vzz_1e21_V_per_m2": 3.2, "asymmetry": 0.85}, "C5": {"Vzz_1e21_V_per_m2": 3.24, "asymmetry": 0.61}, "C6": {"Vzz_1e21_V_per_m2": 2.09, "asymmetry": 0.26}, "H1": {"Vzz_1e21_V_per_m2": 2.86, "asymmetry": 0.08, "isotope": "2H", "quadrupole_coupling_size_MHz": 0.197, "highest_NQR_line_MHz": 0.152}, "H2": {"Vzz_1e21_V_per_m2": 3.6, "asymmetry": 0.17, "isotope": "2H", "quadrupole_coupling_size_MHz": 0.249, "highest_NQR_line_MHz": 0.197}, "H3": {"Vzz_1e21_V_per_m2": 3.64, "asymmetry": 0.17, "isotope": "2H", "quadrupole_coupling_size_MHz": 0.252, "highest_NQR_line_MHz": 0.199}, "H4": {"Vzz_1e21_V_per_m2": 2.87, "asymmetry": 0.08, "isotope": "2H", "quadrupole_coupling_size_MHz": 0.199, "highest_NQR_line_MHz": 0.153}, "N": {"Vzz_1e21_V_per_m2": -8.61, "asymmetry": 0.29, "isotope": "14N", "quadrupole_coupling_size_MHz": 4.26, "highest_NQR_line_MHz": 3.5}, "Br1": {"Vzz_1e21_V_per_m2": 75.0, "asymmetry": 0.07, "isotope": "79Br", "quadrupole_coupling_size_MHz": 559, "highest_NQR_line_MHz": 280}, "Br2": {"Vzz_1e21_V_per_m2": 75.2, "asymmetry": 0.05, "isotope": "79Br", "quadrupole_coupling_size_MHz": 561, "highest_NQR_line_MHz": 281}, "Cl": {"Vzz_1e21_V_per_m2": 35.3, "asymmetry": 0.11, "Vzz_axis": "towards a neighbouring C", "isotope": "35Cl", "quadrupole_coupling_size_MHz": 69.8, "highest_NQR_line_MHz": 35.0}}}, "ground_state": {"method": "r²SCAN+rVV10", "program": "dft", "energy_above_hull_meV_per_atom": 262, "magnetic_order": "none"}, "notes_on_the_results": {"notes": ["Among the atoms of Cl, Vzz lies along 2 different directions.", "By Löwdin's projections, Cl's p orbital along the axis of Vzz holds 1.27 electrons, and the two across it 1.94 each on average. These counts move charge from anions to cations, so they compare only between sites with like neighbours, and to about 0.03 electron. In our tests such counts followed large changes of a gradient, but not always those of about 10%.", "Where the asymmetry is near 1, Vzz's sign and axis say little.", "The remaining notes are on the crystal's structure and ground state.", "Its volume ends 6% smaller than in the measured structure from which it began. The calculation leaves out thermal and zero-point expansion.", "Learned potentials relaxed some other structures of this formula and put them higher, and DFT didn't calculate them, so one may still be lower."]}, "run_times": {"this_property": ["r²SCAN+rVV10 single point with electric field gradients (56 atoms, 56 k-points): 34 s on 16 vCPUs (Intel Xeon).", "r²SCAN+rVV10 single point (56 atoms, 56 k-points): 23 s on 16 vCPUs (AMD EPYC).", "Together these used 15 vCPU-minutes."]}}